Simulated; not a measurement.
{"formula": "Bi7O5F11", "space_group": "C2", "property": "piezoelectric response", "method": {"name": "r²SCAN, from the Berry phases and stresses of strained cells, the Born charges and the vibrations at Γ, at 0 K", "program": "dft", "known_error": "In our tests of r²SCAN on three crystals like wurtzite, d₃₃ was 2 to 20% from the measured one, and a soft crystal's coefficients, or those whose electrons' and atoms' parts largely cancel, can be much further off."}, "notes": ["The coefficients are the independent ones of one domain, in Voigt's notation, with x along a and y in the plane of a and b. e is for a held strain, and d for a free crystal.", "The values leave out spin–orbit coupling.", "The remaining notes are on the crystal's structure and ground state.", "With spin–orbit coupling a gap in r²SCAN is usually too narrow, so it needn't be nearer the real one than the gap without."], "values": {"largest_longitudinal_e_C_per_m2": 0.13, "largest_longitudinal_d_pC_per_N": 3.4, "largest_shear_d_pC_per_N": 16.9, "size_of_hydrostatic_d_pC_per_N": 1.4, "largest_longitudinal_g_mV_m_per_N": 10.7, "largest_thickness_coupling_k2_percent": 0.1, "largest_shear_thickness_coupling_k2_percent": 0.6, "largest_clamped_film_e31f_C_per_m2": 0.52, "largest_harvesting_figure_GPa": 0.7, "e_C_per_m2": {"e14": -0.22, "e16": -0.06, "e21": -0.08, "e22": -0.09, "e23": -0.11, "e25": -0.11, "e34": 0.24, "e36": 0.31}, "d_pC_per_N": {"d14": -8.7, "d16": -2.2, "d21": -0.1, "d22": -0.8, "d23": -0.5, "d25": -3.0, "d34": 9.6, "d36": 12.6}, "elastic_constants_GPa": {"C11": 118, "C12": 43.0, "C13": 43.7, "C22": 86.1, "C23": 38.2, "C33": 148, "C44": 24.8, "C55": 37.1, "C66": 24.1, "C15": 6.9, "C25": -0.8, "C35": 0.4, "C46": 0.4}}, "structure": {"cell": {"a": 13.547, "b": 5.536, "c": 9.178, "beta": 95.73}, "sites": [["Bi", "2a", 0, 0, 0], ["Bi", "4c", 0.0693, 0.6078, 0.7119], ["Bi", "4c", 0.1251, 0.0232, 0.4206], ["Bi", "4c", 0.193, 0.5953, 0.1392], ["O", "2b", 0, 0.8096, 0.5], ["O", "4c", 0.0573, 0.8233, 0.2257], ["O", "4c", 0.107, 0.7295, 0.9499], ["F", "2b", 0, 0.3037, 0.5], ["F", "4c", 0.0578, 0.3321, 0.2169], ["F", "4c", 0.1418, 0.972, 0.6918], ["F", "4c", 0.179, 0.2434, 0.981], ["F", "4c", 0.1894, 0.6587, 0.4643], ["F", "4c", 0.2439, 0.9671, 0.2419]], "relaxed_in": "r²SCAN", "starting_structure": "a measured one from the Crystallography Open Database"}, "ground_state": {"method": "r²SCAN", "program": "dft", "energy_above_hull_meV_per_atom": 0, "magnetic_order": "none"}, "notes_on_the_results": {"notes": ["The longitudinal e is largest in size along (x, y, z) = (−0.03, 0.52, 0.85), at +0.13 C/m². Of that, −0.07 comes from the electrons with the atoms held, and +0.20 from the atoms' shifts, to which the vibration at 48 cm⁻¹ (64% Bi and 34% F, by kinetic energy) gives +0.28.", "A plate's most nearly longitudinal thickness vibration has a coupling k² of up to 0.1%, with the plate's normal along (x, y, z) = (0.45, 0.89, 0.03). Along it, the static permittivity with the cell held is 20.1, and the stiffness against stretching is 89 GPa. A shear thickness vibration's k² is up to 0.6%, with the normal along (x, y, z) = (0.25, 0.00, 0.97). Its motion is along (x, y, z) = (0.00, 1.00, 0.00), with an e of 0.25 C/m² in size and a stiffness at zero field of 24.9 GPa. The static permittivity along that normal is 42.0.", "In a film that its substrate holds in the plane, the transverse coefficient e₃₁,f, which is the charge on its faces for a stretch in the plane, is up to 0.52 C/m² in size, with the film's normal along (x, y, z) = (−0.25, 0.46, 0.85). With that normal, e₃₁,f is −0.52 C/m² for a stretch along (x, y, z) = (−0.54, 0.67, −0.52), against +0.16 for one across that. Of the −0.52, +0.06 comes from the electrons with the atoms held, and −0.58 from the atoms' shifts, to which the vibration at 48 cm⁻¹ (64% Bi and 34% F, by kinetic energy) gives −0.55. The harvesting figure e₃₁,f²/ε is up to 0.7 GPa, with the normal along (x, y, z) = (−0.13, 0.63, 0.77), where e₃₁,f is 0.49 C/m² in size and the film's relative permittivity is 37.1.", "In size, the largest longitudinal d is 3.4 pC/N, along (x, y, z) = (0.00, 0.55, 0.83). The largest voltage coefficient g of a plate with electrodes on its faces, which is d over the free crystal's permittivity, both along its normal, is 10.7 mV m/N, along (x, y, z) = (0.14, 0.65, 0.75). The largest shear coefficient of any cut is 16.9 pC/N in size, with the field along (x, y, z) = (−0.58, 0.00, 0.81), and the shear in the plane normal to the field. The hydrostatic coefficient, which is the polarisation that an equal pressure on all sides gives, is 1.4 pC/N in size. For a field along the polar axis, in whichever sense gives the larger result, the least of the three principal strain coefficients is −1.3 pC/N.", "The remaining notes are on the crystal's structure and ground state.", "Without spin–orbit coupling, a wide gap in r²SCAN of an oxide of Bi is typically within about 10% of the measured edge of absorption."]}, "run_times": {"this_property": ["r²SCAN DFPT Γ-point phonons, permittivity and Born charges with their ground state (23 atoms, 30 k-points, further k-points of its own for the field's response): 84 s on 16 vCPUs (AMD EPYC).", "r²SCAN single point with Berry-phase polarisation, 9 runs (23 atoms, 75 k-points): 48 s to 2.8 min each on 16 vCPUs, summing to 13 min.", "Together these used 3.8 vCPU-hours."]}}